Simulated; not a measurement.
{"series": "Ru(dmbd)(CO)3* + O* → Ru(CH3C(CH2)C(CH2)CH2)(CO)3* + OH* (dmbd is 2,3-dimethylbutadiene, C6H10) on Ru(10-15)", "what_changes": "the layer that covers the face", "about": "These values are gathered from the members' own records, and the series may have further members that aren't given here. A pair of members is compared in the methods that have both. The methods disagree on it if two put it in opposite orders, each by more than any stated margin, and it's otherwise too close to tell if one is within that margin. Signs are counted likewise. A percentage is null where the mean size is within the margin. Agreement between methods doesn't show that they're right.", "quantities": [{"quantity": "the top above the reactants, in eV", "methods_and_checks": ["Plane-wave PAW DFT. rev-vdW-DF2 made the structures and vibrations, from starts that learned potentials proposed, and r²SCAN+rVV10, optB88-vdW and RPBE are single points on those structures. optB88-vdW is close kin to rev-vdW-DF2, so their agreement shows little. RPBE has no dispersion, so it binds large fragments too weakly, to the slab and to each other. A star marks what is adsorbed. Energies are electronic, with no zero-point energy unless they say so. PET-MAD ran with D3 dispersion. A covered cell keeps its whole layer, and no barrier to getting through that is counted. Against 15 barriers of small molecules on Ru, Rh, Ir and NiAl, derived from measurements (three are those of functionals that match molecular beams, one of them RPBE), the mean absolute error was 0.41 eV (46% of the mean size) in rev-vdW-DF2, 0.50 (55%) in r²SCAN+rVV10, 0.35 (39%) in optB88-vdW and 0.16 (18%) in RPBE. On average rev-vdW-DF2 put the 7 from the gas 0.56 eV (77%) too low, the 5 splittings on the surface 0.29 eV (31%) too low and the 3 recombinations 0.28 eV (22%) too high. In rev-vdW-DF2, 29 differences between them of over 0.2 eV (0.87 on average) were 58% off, and 86% had the right sign. So rev-vdW-DF2 missed our pass mark (0.2 eV and 25%, with differences under 50% off and 85% right in sign). RPBE met it. Trends between faces are barely tested. No measured case had a halogen, a precursor or a large ligand, or was on Mo or a silicide. That check is of clean faces. Among spectators only two values were checked, water's binding among O on Ru and CO's barrier to burning among O on Rh (with 0.44 of a layer, against the measured 0.5), and the mean absolute error was 0.18 eV (20% of the mean size) in rev-vdW-DF2, 0.33 (37%) in r²SCAN+rVV10, 0.18 (21%) in optB88-vdW and 0.27 (30%) in RPBE. These are too few for a pass."], "members": [{"member": "none", "rev-vdW-DF2": 1.64, "r²SCAN+rVV10": 1.72, "optB88-vdW": 1.71, "RPBE": 1.9}, {"member": "O*, 10 in the cell, or 5.9 a nm²", "note": "Its own record lists doubts.", "rev-vdW-DF2": 1.53, "r²SCAN+rVV10": 1.6, "optB88-vdW": 1.58, "RPBE": 1.66}], "agreement": {"margin": 0.05, "all methods but RPBE": {"on_each_member's_sign": {"agree": 2, "disagree": 0}, "on_each_pair's_order": {"agree": 1, "disagree": 0}}, "all methods": {"on_each_member's_sign": {"agree": 2, "disagree": 0}, "on_each_pair's_order": {"agree": 1, "disagree": 0}}, "r²SCAN+rVV10 against rev-vdW-DF2": {"on_each_member's_sign": {"agree": 2, "disagree": 0}, "on_each_pair's_order": {"agree": 1, "disagree": 0}, "mean_difference": 0.075, "mean_absolute_difference_as_percent_of_the_mean_size": 4.7, "mean_absolute_difference_in_changes_between_members_as_percent_of_their_mean_size": 9.1}, "optB88-vdW against rev-vdW-DF2": {"on_each_member's_sign": {"agree": 2, "disagree": 0}, "on_each_pair's_order": {"agree": 1, "disagree": 0}, "mean_difference": 0.06, "mean_absolute_difference_as_percent_of_the_mean_size": 3.8, "mean_absolute_difference_in_changes_between_members_as_percent_of_their_mean_size": 18.2}, "RPBE against rev-vdW-DF2": {"on_each_member's_sign": {"agree": 2, "disagree": 0}, "on_each_pair's_order": {"agree": 1, "disagree": 0}, "mean_difference": 0.195, "mean_absolute_difference_as_percent_of_the_mean_size": 12.3, "mean_absolute_difference_in_changes_between_members_as_percent_of_their_mean_size": 118.2}}}]}